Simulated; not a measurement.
{"formula": "SrAuZn3", "space_group": "I4mm", "property": "surface energy and work function", "of": {"face": "(1 1 2)", "terminations": ["Au, with SrZn2 at 0.61 Å beneath it as cut", "Zn, with SrZn2 at 0.66 Å beneath it as cut"]}, "method": {"name": "r²SCAN on a slab", "program": "dft", "known_error": "In our r²SCAN tests, work functions were 0.2 eV too low on average and up to 0.7 (37 faces of 16 crystals), and five elements' mean surface energies within 21% of measurement; compounds' are untested."}, "notes": ["The surface stress is rough: in our test on one face of a metal, it went from 0.8 to 1.9 N/m with the mesh and the thickness.", "The cut breaks 15.6 Sr–Zn (3.35 to 3.52 Å), 10.4 Zn–Zn (2.57 to 3.06 Å), 5.2 Au–Zn (2.64 Å) and 5.2 Sr–Au (3.31 Å) bonds per nm², for the two new faces together.", "The slab's two sides differ, so its energy and stress are their means, and any pair of numbers is in the order of the terminations.", "The slab is bare and stoichiometric. A learned potential (PET-OMat) chose its cut and starting positions, from which r²SCAN relaxed it, with its middle held. A reconstruction may have been missed, and no other thickness was tried.", "The values leave out spin–orbit coupling."], "values": {"mean_surface_energy_J_per_m2": 0.77, "work_function_eV": [3.42, 3.42], "mean_tensile_surface_stress_averaged_over_directions_N_per_m": 0.7, "outer_atoms_move_out_from_slab_middle_A": [{"Au": -0.27}, {"Zn": -0.23}]}, "structure": {"cell": {"a": 4.332, "c": 10.983}, "sites": [["Sr", "2a", 0, 0, 0], ["Au", "2a", 0, 0, 0.3855], ["Zn", "2a", 0, 0, 0.6227], ["Zn", "4b", 0, 0.5, 0.2479]], "relaxed_in": "r²SCAN", "starting_structure": "a calculated one from the Alexandria database", "slab": {"atoms": 30, "thickness_A": 16.1, "surface_cell": {"a": 6.13, "b": 6.29, "gamma": 90.0}}}, "ground_state": {"method": "r²SCAN", "program": "dft", "energy_above_hull_meV_per_atom": 33, "magnetic_order": "none"}, "run_times": {"this_property": ["The learned potential PET-OMat, first guess at the structure, which DFT may not use (5 atoms): 9 s on 4 vCPUs (Intel Xeon).", "The learned potential PET-OMat, screening and relaxations of candidate slabs, 3 runs (at most 112 atoms): from 45 s (1 face) to 3.6 min (13 faces) on 16 vCPUs, summing to 5.1 min.", "r²SCAN relaxation in a fixed cell (30 atoms, 36 k-points, cell with vacuum, 5 steps): 2.3 min on 4 vCPUs (Intel Xeon 6975P-C).", "r²SCAN relaxation in a fixed cell, 4 runs (cell with vacuum): from 17 s (15 atoms, 81 k-points, 4 steps) to 2.0 min (40 atoms, 36 k-points, 4 steps) on 16 vCPUs (Intel Xeon), summing to 4.4 min.", "r²SCAN single point, 5 runs: from 73 s (5 atoms, 2,028 k-points) to 6.0 min (30 atoms, 81 k-points, cell with vacuum) on 4 vCPUs (Intel Xeon), summing to 13 min.", "r²SCAN single point, 5 runs: from 43 s (10 atoms, 972 k-points) to 71 s (20 atoms, 169 k-points, cell with vacuum) on 16 vCPUs, summing to 4.6 min.", "Together these used 4.8 vCPU-hours.", "These runs were for 5 cuts of its faces together."]}}